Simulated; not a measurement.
{"property": "hyperfine couplings of a paramagnetic defect, as ESR and ENDOR would see them", "host": "monoclinic HfO₂", "formula": "HfO2", "defect": "Y on a site of Hf next to Y on a site of Hf", "symbol": "Y_Hf–Y_Hf", "charge": -1, "spin_S": "1/2", "method": "Every coupling is calculated by DFT, and not measured, in the plane-wave PAW program VASP 6.6.1 (a patched build), with the tensors as in Szász, Hornos, Marsman and Gali (Phys. Rev. B 88, 075202). Each is under its method's name: the screened hybrid HSE06; DD-PBE0, an unscreened hybrid with a share of 1/ε∞ = 0.22 of exact exchange (with ε∞ from r²SCAN in our DFT code); the meta-GGA r²SCAN; or the GGA PBEsol. With less exact exchange a trapped carrier tends to spread further. The cell has 144 sites, on r²SCAN's lattice from our DFT code, with the Γ point alone, a cutoff of 400 eV and the PAW files Hf_sv, O and Y_sv. The starting structure and the spin came from an earlier search over sites, shapes and spins, in r²SCAN and HSE06 in our DFT code. HSE06 relaxed it at that spin, aiming at forces under 0.05 eV/Å. Each method was then made self-consistent at that one structure and spin, from HSE06's orbitals. The contact term includes VASP's perturbative term for the core's polarisation at O, which VASP finds with a GGA's potential in every method. It leaves out the frozen core's polarisation at Hf and Y. No quadrupole coupling is given for Hf, as the field gradient there depends too much on the PAW file or on spin–orbit coupling. The calculation is scalar-relativistic, with no spin–orbit coupling, and so has no g shift and no orbital term. It has no vibrations either. Nuclear spins, moments and abundances are from EasySpin's table, after Stone (IAEA INDC(NDS)-0658 and 0650).", "lab_check": "For nuclei other than transition-metal guests' own, the method passed its check against 73 measured couplings of 45 centres: HSE06's median error in a coupling's size was 7%, with 65 within 30%. DD-PBE0's was 7%, r²SCAN's 10% and PBEsol's 19%. HSE06's median error in 16 measured quadrupole couplings' sizes was 8%, and 58 of 71 centres had the point group of their source's model. Signs weren't checked, and many of the measured values were read from abstracts or from others' tables. Another 8 measured centres have no finished calculation.", "known_error": "In tests in HSE06 on a few centres, the largest coupling of the atom with the most spin changed by up to 7% in a cell twice as large (5 centres, in SiC, AlN, Si₃N₄ and HfO₂), by up to 3% with a higher cutoff and finer grids (9 centres), and by under 1% when relaxed further (10). In the first two of those tests, weaker couplings changed by up to 11% and 6%. All of those were at the Γ point. For five more centres in smaller cells of InGaZnO₄, In₂O₃ and ZnO, three of them at a mean-value point, the higher cutoff and finer grids changed none by over 4%. In narrower gaps the spin reaches further, and the errors are larger: for Se⁺ in Si, in PBEsol, 512 sites on a mesh changed the nearest Si's coupling by about 20%, and a weaker one by over a factor of two. Each PAW file was tested on a few small radicals or free ions, against all-electron X2C in PySCF in the same functional, with the coupling's operator by our own code. Each isotope below has VASP's error in a for the worst test with s-like spin, and for the worst with pure p or d spin, whose a comes from polarisation alone, where there was such a test. Those errors are percentages of the all-electron HSE06 value, and a positive one lies on the side away from zero. With p or d spin, much of r²SCAN's and PBEsol's difference from HSE06 in a is this error in the core's treatment, so b and the atoms' spins compare the functionals more fairly. The field gradients weren't tested in that way. Quadrupole couplings of B, Zn, Ga, Ge and In may be somewhat off. Searching 61 defects again, with three times the random moves, found a lower state at 7 of their 183 stable charges (4%).", "definitions": "Couplings are for H = S·A·I, with the state's whole spin S, and include the sign of the isotope's magnetic moment. The isotropic part a is the contact term. The axial part b is half of the dipolar principal value of largest size, so an axial tensor has a + 2b along its axis and a − b across it. At g = 2, 28.0 MHz splits a line by 1 mT. Vzz is the electric field gradient's principal value of largest size, and η is |Vxx − Vyy|/|Vzz|. In the methods other than HSE06, b and Vzz are from the principal values whose axes lie nearest to HSE06's. An atom's spin is the net spin, in electrons, of all the space that is nearer to it than to any other atom, so a vacancy's is shared among its neighbours. The parts by angular momentum are those within its PAW sphere, which misses much of a diffuse orbital and can take in some of a neighbour's. Places are in Å from the defect's middle. They and the axes are in the Cartesian frame of the primitive cell below. A small v is a vacancy.", "notes": ["The search met a lower state, at this charge or another, in which the host had rearranged further or another defect had formed. That state wasn't taken as a start.", "With a lower form at another charge, this charge is never the lowest in HSE06, at any Fermi level in the gap."], "structure_in_HSE06": {"in_words": "One Y lies on a 7-fold site of Hf, with 7 O at 2.17 to 2.31 Å. One Y lies on a 7-fold site of Hf, with 7 O at 2.17 to 2.34 Å. Those two atoms are 3.60 Å apart.", "atoms_as_element_x_y_z_spin": ["Y -0.26 -1.16 1.35 0.00", "Y 0.26 1.16 -1.35 -0.01", "O 1.44 -0.54 -1.98 0.03", "O 1.68 -2.12 1.60 0.03", "O 2.13 2.23 -0.96 0.00", "O -0.47 2.65 -2.79 0.00", "O -0.90 -2.66 -0.17 0.00", "O -1.36 -2.70 2.57 0.00", "O 1.13 0.50 0.71 0.83", "O 0.58 -0.40 3.31 0.01", "O -1.84 0.10 2.39 0.00", "O -1.41 -0.04 -0.30 0.00", "O -0.90 2.70 -0.06 0.00", "O -0.92 0.01 -3.00 0.00"]}, "spin_on_all_atoms_by_element": {"HSE06": {"Hf": -0.02, "O": 1.03, "Y": -0.01}, "DD-PBE0": {"Hf": -0.02, "O": 1.03, "Y": -0.01}, "r²SCAN": {"Hf": -0.03, "O": 1.04, "Y": -0.01}, "PBEsol": {"Hf": -0.03, "O": 1.04, "Y": -0.01}}, "isotopes": {"⁸⁹Y": {"I": "1/2", "γ/2π_MHz/T": -2.095, "natural_abundance_percent": 100.0, "tests_on_radicals": {"with pure d spin": "none", "with s-like spin": {"all_electron_a_in_HSE06_MHz": -782, "VASP's_error_percent": {"HSE06": 3, "r²SCAN": 4, "PBEsol": 3}}, "VASP's_error_in_b_in_HSE06_percent": 8}}, "¹⁷O": {"I": "5/2", "γ/2π_MHz/T": -5.774, "Q_barn": -0.0256, "natural_abundance_percent": 0.038, "tests_on_radicals": {"with s-like spin": {"all_electron_a_in_HSE06_MHz": -275, "VASP's_error_percent": {"HSE06": 3, "r²SCAN": 15, "PBEsol": 6}}, "with pure p spin": {"all_electron_a_in_HSE06_MHz": -58.8, "VASP's_error_percent": {"HSE06": 5, "r²SCAN": 69, "PBEsol": 19}}, "VASP's_error_in_b_in_HSE06_percent": 2}}, "¹⁷⁷Hf": {"I": "7/2", "γ/2π_MHz/T": 1.728, "Q_barn": 3.37, "natural_abundance_percent": 18.6, "tests_on_radicals": {"with pure d spin": "none", "with s-like spin": {"all_electron_a_in_HSE06_MHz": 511, "VASP's_error_percent": {"HSE06": 10, "r²SCAN": 10, "PBEsol": 12}}, "VASP's_error_in_b_in_HSE06_percent": -7}}}, "about_the_shells": "No symmetry was imposed on the runs. The approximate point group has those of the crystal's operations that keep the nearby atoms within 0.07 Å (0.2 Å in a flexible network, if its bonds match), and the main spins and their couplings within 15%, in HSE06 or on a mesh if one was run. Spins and tensors are averaged over it, since the supercell and its k-point often have less symmetry than the defect. Where they split like nuclei by more than that, the group found is too low. A shell is the nuclei of one element that lie about as far from the defect's middle and whose principal values match within about 5% of the largest, by symmetry or by chance. Its values are their mean, and its place, neighbours and axis are those of one of them. Only the defect's own atoms, those with the most spin and the most strongly coupled are given, and none that lies nearly as close to the defect's image in the next cell. The values are for one frozen structure, whose spin can be gathered on fewer atoms than ESR finds. A real centre that hops or tunnels between like distortions shows their average, and one on another of the host's sites may differ.", "approximate_point_group": "C1", "shells": [{"nucleus": "⁸⁹Y", "count": 1, "role": "the defect's own", "place_Å": "-0.26 -1.16 1.35", "from_the_nearest_atom_with_the_most_spin_Å": 2.26, "neighbours": "7 O at 2.17 to 2.31 Å", "spin_on_each_atom": {"HSE06": -0.004, "DD-PBE0": -0.004, "r²SCAN": -0.006, "PBEsol": -0.004}, "spin_in_its_sphere_in_HSE06": {"s": -0.001, "p": -0.003, "d": -0.007, "f": 0.001}, "isotropic_a_MHz": {"HSE06": 4.0, "DD-PBE0": 3.93, "r²SCAN": 3.92, "PBEsol": 2.98}, "axial_b_MHz": {"HSE06": -0.3, "DD-PBE0": -0.29, "r²SCAN": -0.24, "PBEsol": -0.14}, "principal_values_in_HSE06_MHz": [4.49, 4.09, 3.4], "axis_of_b_in_HSE06": "-0.58 -0.05 0.81"}, {"nucleus": "⁸⁹Y", "count": 1, "role": "the defect's own", "place_Å": "0.26 1.16 -1.35", "from_the_nearest_atom_with_the_most_spin_Å": 2.33, "neighbours": "7 O at 2.17 to 2.34 Å", "spin_on_each_atom": {"HSE06": -0.005, "DD-PBE0": -0.005, "r²SCAN": -0.006, "PBEsol": -0.005}, "spin_in_its_sphere_in_HSE06": {"s": -0.001, "p": -0.004, "d": -0.007}, "isotropic_a_MHz": {"HSE06": 4.17, "DD-PBE0": 4.11, "r²SCAN": 4.08, "PBEsol": 3.12}, "axial_b_MHz": {"HSE06": 0.14, "DD-PBE0": 0.13, "r²SCAN": 0.15, "PBEsol": 0.05}, "principal_values_in_HSE06_MHz": [4.46, 4.1, 3.97], "axis_of_b_in_HSE06": "0.34 -0.56 0.76"}, {"nucleus": "¹⁷O", "count": 1, "role": "the one with the most spin in HSE06", "place_Å": "1.13 0.50 0.71", "neighbours": "1 Hf at 2.09 Å and 2 Y at 2.26 to 2.33 Å", "spin_on_each_atom": {"HSE06": 0.831, "DD-PBE0": 0.812, "r²SCAN": 0.707, "PBEsol": 0.52}, "spin_in_its_sphere_in_HSE06": {"s": 0.011, "p": 0.656}, "isotropic_a_MHz": {"HSE06": -41.3, "DD-PBE0": -39.2, "r²SCAN": -80.1, "PBEsol": -18.1}, "core's_part_of_a_in_HSE06_MHz": 103, "axial_b_MHz": {"HSE06": -122, "DD-PBE0": -120, "r²SCAN": -105, "PBEsol": -75.3}, "principal_values_in_HSE06_MHz": [-285, 80.8, 80.6], "axis_of_b_in_HSE06": "-0.45 0.76 0.47", "quadrupole_coupling_eQVzz/h_MHz": {"HSE06": -15.2, "DD-PBE0": -14.9, "r²SCAN": -12.9, "PBEsol": -8.97}, "η_in_HSE06": 0.18}, {"nucleus": "¹⁷O", "count": 1, "place_Å": "1.52 2.94 1.61", "from_the_nearest_atom_with_the_most_spin_Å": 2.63, "neighbours": "3 Hf at 2.05 to 2.16 Å", "spin_on_each_atom": {"HSE06": 0.09, "DD-PBE0": 0.098, "r²SCAN": 0.118, "PBEsol": 0.128}, "spin_in_its_sphere_in_HSE06": {"s": 0.003, "p": 0.081}, "isotropic_a_MHz": {"HSE06": -17.0, "DD-PBE0": -16.3, "r²SCAN": -22.2, "PBEsol": -10.5}, "core's_part_of_a_in_HSE06_MHz": 13.2, "axial_b_MHz": {"HSE06": -15.6, "DD-PBE0": -16.6, "r²SCAN": -19.6, "PBEsol": -19.9}, "principal_values_in_HSE06_MHz": [-48.3, -1.62, -1.15], "axis_of_b_in_HSE06": "0.41 0.91 0.04", "quadrupole_coupling_eQVzz/h_MHz": {"HSE06": -1.66, "DD-PBE0": -1.75, "r²SCAN": -1.96, "PBEsol": -1.9}, "η_in_HSE06": 0.68}, {"nucleus": "¹⁷⁷Hf", "count": 1, "place_Å": "2.89 1.60 0.89", "from_the_nearest_atom_with_the_most_spin_Å": 2.09, "neighbours": "7 O at 2.05 to 2.21 Å", "spin_on_each_atom": {"HSE06": -0.017, "DD-PBE0": -0.017, "r²SCAN": -0.017, "PBEsol": -0.013}, "spin_in_its_sphere_in_HSE06": {"s": -0.001, "p": -0.001, "d": -0.018}, "isotropic_a_MHz": {"HSE06": -21.8, "DD-PBE0": -21.4, "r²SCAN": -21.1, "PBEsol": -15.7}, "axial_b_MHz": {"HSE06": -0.8, "DD-PBE0": -0.77, "r²SCAN": -0.69, "PBEsol": -0.41}, "principal_values_in_HSE06_MHz": [-23.4, -21.7, -20.4]}, {"nucleus": "¹⁷O", "count": 1, "place_Å": "1.44 -0.54 -1.98", "from_the_nearest_atom_with_the_most_spin_Å": 2.9, "neighbours": "2 Hf at 1.99 to 2.12 Å and 1 Y at 2.17 Å", "spin_on_each_atom": {"HSE06": 0.027, "DD-PBE0": 0.029, "r²SCAN": 0.042, "PBEsol": 0.052}, "spin_in_its_sphere_in_HSE06": {"s": 0.001, "p": 0.025}, "isotropic_a_MHz": {"HSE06": -6.12, "DD-PBE0": -5.98, "r²SCAN": -8.59, "PBEsol": -4.77}, "core's_part_of_a_in_HSE06_MHz": 4.08, "axial_b_MHz": {"HSE06": -5.01, "DD-PBE0": -5.32, "r²SCAN": -7.18, "PBEsol": -8.13}, "principal_values_in_HSE06_MHz": [-16.1, -1.27, -0.95], "axis_of_b_in_HSE06": "-0.20 -0.02 0.98", "quadrupole_coupling_eQVzz/h_MHz": {"HSE06": -1.19, "DD-PBE0": -1.21, "r²SCAN": -1.33, "PBEsol": -1.27}, "η_in_HSE06": 0.48}, {"nucleus": "¹⁷O", "count": 1, "place_Å": "1.68 -2.12 1.60", "from_the_nearest_atom_with_the_most_spin_Å": 2.82, "neighbours": "2 Hf at 2.00 to 2.09 Å and 1 Y at 2.17 Å", "spin_on_each_atom": {"HSE06": 0.026, "DD-PBE0": 0.028, "r²SCAN": 0.041, "PBEsol": 0.05}, "spin_in_its_sphere_in_HSE06": {"s": 0.001, "p": 0.023}, "isotropic_a_MHz": {"HSE06": -5.17, "DD-PBE0": -5.11, "r²SCAN": -7.8, "PBEsol": -4.37}, "core's_part_of_a_in_HSE06_MHz": 3.8, "axial_b_MHz": {"HSE06": -4.73, "DD-PBE0": -5.11, "r²SCAN": -6.93, "PBEsol": -7.83}, "principal_values_in_HSE06_MHz": [-14.6, -0.51, -0.37], "axis_of_b_in_HSE06": "0.10 0.85 -0.52", "quadrupole_coupling_eQVzz/h_MHz": {"HSE06": 1.34, "DD-PBE0": 1.37, "r²SCAN": 1.54, "PBEsol": 1.53}, "η_in_HSE06": 0.18}, {"nucleus": "¹⁷⁷Hf", "count": 1, "place_Å": "-0.19 4.11 1.32", "from_the_nearest_atom_with_the_most_spin_Å": 3.89, "neighbours": "7 O at 2.04 to 2.26 Å", "spin_on_each_atom": {"HSE06": -0.001, "DD-PBE0": -0.001, "r²SCAN": -0.001, "PBEsol": -0.001}, "spin_in_its_sphere_in_HSE06": {"d": -0.001}, "isotropic_a_MHz": {"HSE06": -2.87, "DD-PBE0": -2.98, "r²SCAN": -4.09, "PBEsol": -3.98}, "axial_b_MHz": {"HSE06": -0.06, "DD-PBE0": -0.06, "r²SCAN": -0.08, "PBEsol": -0.08}, "principal_values_in_HSE06_MHz": [-2.98, -2.85, -2.78], "axis_of_b_in_HSE06": "0.78 -0.61 0.12"}], "agreement_between_methods": {"about": "Each is against HSE06. The overlap is 1 − Σ|s − s′|/Σ(|s| + |s′|) over all atoms, and is 1 where their spins are the same. The counts and the mean are over the shells above that have a principal value of 5 MHz or more in HSE06, and the mean is of the changes' sizes, in the principal value whose axis lies nearest to that of HSE06's largest. DD-PBE0 has nearly HSE06's share of exact exchange in this host, so their agreement is little test.", "DD-PBE0": {"overlap_of_the_atoms'_spins": 0.98, "shells_with_the_same_sign_of_a": "5 of 5", "same_strongest_shell": true, "mean_change_in_the_largest_principal_value_percent": 3}, "r²SCAN": {"overlap_of_the_atoms'_spins": 0.87, "shells_with_the_same_sign_of_a": "5 of 5", "same_strongest_shell": true, "mean_change_in_the_largest_principal_value_percent": 25}, "PBEsol": {"overlap_of_the_atoms'_spins": 0.7, "shells_with_the_same_sign_of_a": "5 of 5", "same_strongest_shell": true, "mean_change_in_the_largest_principal_value_percent": 28}}, "host_crystal": {"space_group": "P2_1/c", "primitive_cell_Å": ["5.1136 0.0000 -0.0068", "0.0000 5.1816 0.0000", "-0.8647 0.0000 5.2237"], "supercell_matrix": [[-1, 2, -1], [1, 2, 1], [2, -1, -1]], "nearest_image_Å": 12.4}, "run_times": ["a rough start in PBEsol or PBEsol+U, an HSE06 relaxation, and the couplings in HSE06 and then in the three other methods, in VASP (144 atoms): 5,302 s on 16 vCPUs (Intel Xeon)."]}